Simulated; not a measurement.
{"formula": "BiSI", "space_group": "Pnma", "property": "an insulator's quasiparticle gap, as photoemission measures it", "method": {"name": "a repeat of G₀W₀, starting from the crystal as relaxed in r²SCAN+rVV10", "program": "VASP 6.6.1", "settings": {"start": "r²SCAN"}, "as_run": ["G₀W₀ was repeated only on a coarser k-mesh and with the smaller bases, with no estimate of the repeat's own error. The corrections for finer meshes and for the largest basis are our DFT code's in both results, and are unchecked."], "by_quantity": ["band gap, least direct gap: G₀W₀ from r²SCAN"], "the_first_calculation_in_general": "One step of many-body perturbation theory corrects a starting functional's band edges for screened exchange and correlation. Excitons, phonons and spin–orbit coupling, which usually lower absorption edges, are left out. Started from r²SCAN it averaged 0.1 eV above 24 simple solids' measured gaps, and started from HSE06 0.3, scattering by 0.2. From r²SCAN, shallow filled d levels left gaps too narrow, by 1.4 eV in CuCl and 0.5 in ZnO, probably partly because our basis is incomplete. Our DFT code calculates the quasiparticle levels. Our own scripts extrapolate them in plane waves and k-points, interpolate the corrections onto the crystal's denser bands, and for heavy atoms may estimate spin–orbit coupling from its effect in r²SCAN."}, "caution": "Some of these results are doubtful; see the notes after them.", "structure": {"cell": {"a": 8.578, "b": 4.174, "c": 10.357}, "sites": [["Bi", "4c", 0.1298, 0.25, 0.1232], ["S", "4c", 0.3409, 0.25, 0.4521], ["I", "4c", 0.5094, 0.25, 0.8287]], "relaxed_in": "r²SCAN+rVV10", "starting_structure": "a measured one from the Crystallography Open Database"}, "values": {"band_gap_by_G₀W₀_from_r²SCAN_in_eV": 2.73, "least_direct_gap_by_G₀W₀_from_r²SCAN_in_eV": 2.74, "excess_of_the_least_direct_gap_over_the_band_gap_by_G₀W₀_from_r²SCAN_in_eV": 0.01}, "notes_on_the_results": {"notes": ["VASP repeated G₀W₀ from r²SCAN on the ground state's structure, with its own PAW files, on 2 k-points. A band edge lies off that mesh, so the two codes are taken to differ there as they do on it. VASP also repeated the runs that extrapolate the basis, up to a cutoff of 165 eV in the screening, on a coarse mesh. The corrections for finer meshes and higher cutoffs are our DFT code's.", "Band gap by G₀W₀: 2.73 eV with VASP's runs in place of those of our DFT code, against 2.69 from our DFT code alone. The least direct gap is 2.74 eV, against 2.70.", "G₀W₀ was repeated only on a coarser k-mesh and with the smaller bases, with no estimate of the repeat's own error. The corrections for finer meshes and for the largest basis are our DFT code's in both results, and are unchecked."]}, "run_times": {"this_calculation": ["VASP, G₀W₀@r²SCAN quasiparticle energies with their ground state, 2 runs (12 atoms, 2 k-points): 9.8 min (944 bands, 100 eV screening cutoff) and 10 min (1,008 bands, 105 eV screening cutoff) on 16 vCPUs (AMD EPYC).", "VASP, G₀W₀@r²SCAN quasiparticle energies with their ground state (12 atoms, 2 k-points, 1,920 bands, 165 eV screening cutoff): 13 min on 60 vCPUs (Intel Xeon).", "Together these used 18 vCPU-hours."]}}